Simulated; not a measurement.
{"formula": "Na2TlGaBr4", "space_group": "P2/m", "property": "refractive index and optical absorption", "method": {"name": "r²SCAN+rVV10 by independent particles, moved to HSE06's gap, without excitons, local fields, phonons or spin–orbit coupling", "program": "dft", "known_error": "In our tests on 54 crystals with direct gaps over 1.2 eV, it missed the refractive index measured below the gap by 3% on average, while Abbe numbers were about a quarter too high, and absorption near the edge was often only half the measured."}, "notes": ["If p, d or f levels of Tl form a band edge, spin–orbit coupling mixes them, which can shrink the spread between polarisations.", "The onsets share the error of HSE06's gap. In our tests on ten halides of Tl or Pb, HSE06 without spin–orbit coupling missed the measured gap by 0.3 eV on average, either way.", "In our tests on five halides of Tl or Pb, HSE06's gap with the coupling was 0.4 to 1.0 eV narrower than the measured one.", "Coordinates of k are in the reciprocal axes of the conventional cell.", "The remaining notes are on the crystal's structure and ground state.", "Without spin–orbit coupling, the gap in r²SCAN+rVV10 of a halide of Tl or Pb is typically about 10% too narrow.", "With spin–orbit coupling a gap in r²SCAN+rVV10 is usually too narrow, so it needn't be nearer the real one than the gap without."], "caution": "Some of these results are doubtful; see the notes after them.", "structure": {"cell": {"a": 7.442, "b": 4.286, "c": 7.767, "beta": 108.56}, "sites": [["Na", "1a", 0, 0, 0], ["Na", "1e", 0.5, 0.5, 0], ["Tl", "1f", 0, 0.5, 0.5], ["Ga", "1g", 0.5, 0, 0.5], ["Br", "2m", 0.2682, 0, 0.7806], ["Br", "2n", 0.2506, 0.5, 0.2265]], "relaxed_in": "r²SCAN+rVV10", "starting_structure": "a calculated one from the Alexandria database"}, "values": {"refractive_index_at_long_wavelengths": 2.01, "electronic_permittivity": 4.03, "refractive_index_at_589_nm": 2.09, "refractive_index_at_589_nm_by_polarisation": {"along a": 2.06, "along b": 2.06, "perpendicular to the ab plane": 2.14}, "birefringence_at_long_wavelengths": 0.063, "birefringence_at_589_nm": 0.075, "abbe_number": 17, "onset_of_direct_absorption_at_1_per_μm_eV": 3.72, "onset_above_band_gap_eV": 0.24, "onset_of_direct_absorption_at_10_per_μm_eV": 4.36, "direct_absorption_at_589_nm_per_μm": 0, "efficiency_of_an_ideal_solar_cell_0.5_μm_thick_by_direct_absorption_percent": 0.5}, "ground_state": {"method": "r²SCAN+rVV10", "program": "dft", "energy_above_hull_meV_per_atom": 84, "magnetic_order": "none"}, "notes_on_the_results": {"notes": ["Every transition is moved up by 0.43 eV, which makes the least direct gap 3.62 eV, as in HSE06. The band gap in HSE06 is 3.48 eV, and without phonons nothing is absorbed between the two.", "The transition across r²SCAN+rVV10's least direct gap, at the zone-boundary point k = (0, 0, 0.5), is allowed: its Kane energy 2|p|²/m is 2.22 eV, as a mean over polarisations.", "Some polarisation reaches 1 per μm at 3.63 eV, and at 4.30 eV all of them do, a spread of 0.67 eV. The first polarisation lies perpendicular to the ab plane and the last along b, 90° apart.", "Up to 11 eV, the mean ε₂, smoothed by 0.1 eV, has peaks of 8.3 at 5.9 eV and 4.3 at 8.9 eV.", "Spin–orbit coupling, which is left out, narrows the least direct gap by 0.11 eV, and may move the onsets by as much."]}, "run_times": {"this_property": ["HSE06 single point with band energies (8 atoms, 48 k-points, bands at 4 k-points): 24 s on 16 vCPUs (Intel Xeon).", "r²SCAN+rVV10 single point with independent-particle optics (8 atoms, 80 k-points, 78 bands, k·p interpolation between the k-points): 65 s on 4 vCPUs (Intel Xeon).", "r²SCAN+rVV10 single point with independent-particle optics (8 atoms, 80 k-points, 1 k-point for the optics, 18 empty bands): 32 s on 4 vCPUs (Intel Xeon).", "Together these used 13 vCPU-minutes."]}}